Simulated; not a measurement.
{"series": "Pd on Mg's site in different crystals", "what_changes": "the host, in order of its band gap", "about": "These values are gathered from the members' own records, and the series may have further members that aren't given here. A pair of members is compared in the methods that have both. The methods disagree on it if two put it in opposite orders, each by more than any stated margin, and it's otherwise too close to tell if one is within that margin. Signs are counted likewise. A percentage is null where the mean size is within the margin. Agreement between methods doesn't show that they're right.", "quantities": [{"quantity": "the donor level, at which it stops being positive, in eV below the conduction-band bottom", "methods_and_checks": ["Each member is one guest atom in a supercell at one k-point, corrected for the cell's size, and usually by a larger cell in r²SCAN, which in narrow gaps has four. With VASP its structures were searched for in PBEsol and relaxed in r²SCAN, with rVV10 where that is named. The hybrids HSE06 and DD-RSH-CAM, in our DFT code, start mainly from those and from each other's, and r²SCAN's levels are set against HSE06's band edges, so the three aren't independent. Spin–orbit coupling is left out. Where an element has several sites, members may be on different ones. A value that isn't settled is left out, and the members' own records have further doubts. On 104 measured levels r²SCAN was 14% of the gap off on average, which passed our mark. It missed on 3d metals on a site and in Ge. On 105 measured levels HSE06 was 13% of the gap off on average, which passed our mark. It missed on 3d metals on a site, on interstitials and in Ge. On 98 measured levels DD-RSH-CAM was 16% of the gap off on average, which passed our mark. It missed on 3d metals on a site, on interstitials, in Ge, on single acceptors, on interstitial hydrogen and on 3d metals. The tests of the method as it's run here weren't blind: the calculation, and our rules for which values count, were refined after results on those cases had been seen, though nothing was fitted to them. In earlier blind tests against measurement, all three passed our mark on hydrogen and missed it on single donors, and r²SCAN passed it on 3d metals and missed it on single acceptors. A level in the gap is never negative, so the tally of signs says nothing here."], "members": [{"member": "MgZn7Se8 (F-43m)", "r²SCAN": 1.83, "HSE06": 2.03, "DD-RSH-CAM": 2.59}, {"member": "MgZn3Se4 (P-43m)", "r²SCAN": 1.88, "HSE06": 2.08, "DD-RSH-CAM": 2.66}, {"member": "Mg3CdTe4 (P-43m)", "r²SCAN+rVV10": 2.16, "HSE06": 2.35, "DD-RSH-CAM": 2.85}, {"member": "MgZnSe2 (P-4m2)", "r²SCAN+rVV10": 2.15, "HSE06": 2.33, "DD-RSH-CAM": 2.94}, {"member": "MgZnO2 (Pmc2_1)", "r²SCAN": 2.01, "HSE06": 2.26, "DD-RSH-CAM": 3.11}, {"member": "MgO (Fm-3m)", "r²SCAN": 4.11, "HSE06": 4.32, "DD-RSH-CAM": 5.48}, {"member": "MgAl2O4 (Fd-3m)", "r²SCAN": 4.54, "HSE06": 4.91, "DD-RSH-CAM": 5.92}], "agreement": {"margin": 0.05, "all methods": {"on_each_member's_sign": {"agree": 7, "disagree": 0}, "on_each_pair's_order": {"agree": 17, "disagree": 2, "too_close_to_tell": 2}}, "DD-RSH-CAM against HSE06": {"on_each_member's_sign": {"agree": 7, "disagree": 0}, "on_each_pair's_order": {"agree": 17, "disagree": 2, "too_close_to_tell": 2}, "mean_difference": 0.753, "mean_absolute_difference_as_percent_of_the_mean_size": 26.0, "mean_absolute_difference_in_changes_between_members_as_percent_of_their_mean_size": 23.8}, "r²SCAN against HSE06": {"on_each_member's_sign": {"agree": 5, "disagree": 0}, "on_each_pair's_order": {"agree": 9, "disagree": 0, "too_close_to_tell": 1}, "mean_difference": -0.246, "mean_absolute_difference_as_percent_of_the_mean_size": 7.9, "mean_absolute_difference_in_changes_between_members_as_percent_of_their_mean_size": 4.9}, "r²SCAN+rVV10 against HSE06": {"on_each_member's_sign": {"agree": 2, "disagree": 0}, "on_each_pair's_order": {"agree": 0, "disagree": 0, "too_close_to_tell": 1}, "mean_difference": -0.185, "mean_absolute_difference_as_percent_of_the_mean_size": 7.9, "mean_absolute_difference_in_changes_between_members_as_percent_of_their_mean_size": null}}}, {"quantity": "the acceptor level, at which it turns negative, in eV above the valence-band top", "methods_and_checks": ["Each member is one guest atom in a supercell at one k-point, corrected for the cell's size, and usually by a larger cell in r²SCAN, which in narrow gaps has four. With VASP its structures were searched for in PBEsol and relaxed in r²SCAN, with rVV10 where that is named. The hybrids HSE06 and DD-RSH-CAM, in our DFT code, start mainly from those and from each other's, and r²SCAN's levels are set against HSE06's band edges, so the three aren't independent. Spin–orbit coupling is left out. Where an element has several sites, members may be on different ones. A value that isn't settled is left out, and the members' own records have further doubts. On 104 measured levels r²SCAN was 14% of the gap off on average, which passed our mark. It missed on 3d metals on a site and in Ge. On 105 measured levels HSE06 was 13% of the gap off on average, which passed our mark. It missed on 3d metals on a site, on interstitials and in Ge. On 98 measured levels DD-RSH-CAM was 16% of the gap off on average, which passed our mark. It missed on 3d metals on a site, on interstitials, in Ge, on single acceptors, on interstitial hydrogen and on 3d metals. The tests of the method as it's run here weren't blind: the calculation, and our rules for which values count, were refined after results on those cases had been seen, though nothing was fitted to them. In earlier blind tests against measurement, all three passed our mark on hydrogen and missed it on single donors, and r²SCAN passed it on 3d metals and missed it on single acceptors. A level in the gap is never negative, so the tally of signs says nothing here."], "members": [{"member": "MgZn7Se8 (F-43m)", "r²SCAN": 1.55, "HSE06": 1.39, "DD-RSH-CAM": 1.67}, {"member": "MgZn3Se4 (P-43m)", "r²SCAN": 1.59, "HSE06": 1.43, "DD-RSH-CAM": 1.74}, {"member": "Mg3CdTe4 (P-43m)", "r²SCAN+rVV10": 1.44, "HSE06": 1.25, "DD-RSH-CAM": 1.4}, {"member": "MgZnSe2 (P-4m2)", "r²SCAN+rVV10": 1.73, "HSE06": 1.6, "DD-RSH-CAM": 1.92}, {"member": "MgZnO2 (Pmc2_1)", "r²SCAN": 3.2, "HSE06": 3.13, "DD-RSH-CAM": 4.54}, {"member": "MgO (Fm-3m)", "r²SCAN": 4.53, "HSE06": 4.26, "DD-RSH-CAM": 5.67}, {"member": "MgAl2O4 (Fd-3m)", "r²SCAN": 4.39, "HSE06": 4.13, "DD-RSH-CAM": 5.58}], "agreement": {"margin": 0.05, "all methods": {"on_each_member's_sign": {"agree": 7, "disagree": 0}, "on_each_pair's_order": {"agree": 20, "disagree": 0, "too_close_to_tell": 1}}, "DD-RSH-CAM against HSE06": {"on_each_member's_sign": {"agree": 7, "disagree": 0}, "on_each_pair's_order": {"agree": 20, "disagree": 0, "too_close_to_tell": 1}, "mean_difference": 0.761, "mean_absolute_difference_as_percent_of_the_mean_size": 31.0, "mean_absolute_difference_in_changes_between_members_as_percent_of_their_mean_size": 44.8}, "r²SCAN against HSE06": {"on_each_member's_sign": {"agree": 5, "disagree": 0}, "on_each_pair's_order": {"agree": 9, "disagree": 0, "too_close_to_tell": 1}, "mean_difference": 0.184, "mean_absolute_difference_as_percent_of_the_mean_size": 6.4, "mean_absolute_difference_in_changes_between_members_as_percent_of_their_mean_size": 5.9}, "r²SCAN+rVV10 against HSE06": {"on_each_member's_sign": {"agree": 2, "disagree": 0}, "on_each_pair's_order": {"agree": 1, "disagree": 0}, "mean_difference": 0.16, "mean_absolute_difference_as_percent_of_the_mean_size": 11.2, "mean_absolute_difference_in_changes_between_members_as_percent_of_their_mean_size": 17.1}}}, {"quantity": "formation energy from the elements at 0 K, with the Fermi level in mid-gap, in eV", "methods_and_checks": ["The guest comes from its element at 0 K, and any atom that it replaces returns to its own, so no compound limits their chemical potentials. The Fermi level is in the middle of HSE06's gap, and each method has its own lowest charge there. The elements have r²SCAN's structures and magnetic orders in each method, but for weak moments and moves worth under 0.05 eV, and any change that r²SCAN found in a larger supercell is added in each. Unless it's noted otherwise, the r²SCAN and rev-vdW-DF2 values are VASP's, shifted by our DFT code's difference from it on single points in r²SCAN. The HSE06 value comes from the same code and supercells as its levels, with no dispersion forces. The rev-vdW-DF2 value comes from single points in VASP on r²SCAN's structures and spins, at each charge within 0.5 eV of the lowest in r²SCAN. HSE06's and rev-vdW-DF2's formation energies haven't been checked against measurements."], "members": [{"member": "MgZn7Se8 (F-43m)", "note": "HSE06's value rests on elemental Pd, and a hybrid is poorly suited to a metal with partly filled d bands.", "r²SCAN": 3.69, "HSE06": 3.32, "rev-vdW-DF2": 3.59}, {"member": "MgZn3Se4 (P-43m)", "note": "HSE06's value rests on elemental Pd, and a hybrid is poorly suited to a metal with partly filled d bands.", "r²SCAN": 3.71, "HSE06": 3.33, "rev-vdW-DF2": 3.6}, {"member": "Mg3CdTe4 (P-43m)", "note": "The charge in mid-gap is 0 in r²SCAN+rVV10, −1 in HSE06, 0 in rev-vdW-DF2. HSE06's value rests on elemental Pd, and a hybrid is poorly suited to a metal with partly filled d bands.", "r²SCAN+rVV10": 3.13, "HSE06": 2.54, "rev-vdW-DF2": 2.92}, {"member": "MgZnSe2 (P-4m2)", "note": "HSE06's value rests on elemental Pd, and a hybrid is poorly suited to a metal with partly filled d bands.", "r²SCAN+rVV10": 3.82, "HSE06": 3.35, "rev-vdW-DF2": 3.62}, {"member": "MgZnO2 (Pmc2_1)", "note": "The charge in mid-gap is 0 in r²SCAN, 0 in HSE06, +1 in rev-vdW-DF2. HSE06's value rests on elemental Pd, and a hybrid is poorly suited to a metal with partly filled d bands.", "r²SCAN": 6.72, "HSE06": 6.42, "rev-vdW-DF2": 6.93}, {"member": "MgO (Fm-3m)", "note": "HSE06's value rests on elemental Pd, and a hybrid is poorly suited to a metal with partly filled d bands.", "r²SCAN": 6.11, "HSE06": 5.75, "rev-vdW-DF2": 6.32}, {"member": "MgAl2O4 (Fd-3m)", "note": "HSE06's value rests on elemental Pd, and a hybrid is poorly suited to a metal with partly filled d bands.", "r²SCAN": 7.45, "HSE06": 7.04, "rev-vdW-DF2": 7.67}], "agreement": {"margin": 0.1, "all methods": {"on_each_member's_sign": {"agree": 7, "disagree": 0}, "on_each_pair's_order": {"agree": 18, "disagree": 0, "too_close_to_tell": 3}}, "rev-vdW-DF2 against HSE06": {"on_each_member's_sign": {"agree": 7, "disagree": 0}, "on_each_pair's_order": {"agree": 18, "disagree": 0, "too_close_to_tell": 3}, "mean_difference": 0.414, "mean_absolute_difference_as_percent_of_the_mean_size": 9.1, "mean_absolute_difference_in_changes_between_members_as_percent_of_their_mean_size": 8.7}, "r²SCAN against HSE06": {"on_each_member's_sign": {"agree": 5, "disagree": 0}, "on_each_pair's_order": {"agree": 9, "disagree": 0, "too_close_to_tell": 1}, "mean_difference": 0.364, "mean_absolute_difference_as_percent_of_the_mean_size": 7.0, "mean_absolute_difference_in_changes_between_members_as_percent_of_their_mean_size": 2.3}, "r²SCAN+rVV10 against HSE06": {"on_each_member's_sign": {"agree": 2, "disagree": 0}, "on_each_pair's_order": {"agree": 1, "disagree": 0}, "mean_difference": 0.53, "mean_absolute_difference_as_percent_of_the_mean_size": 18.0, "mean_absolute_difference_in_changes_between_members_as_percent_of_their_mean_size": 14.8}}}]}